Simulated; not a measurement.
{"formula": "Ga2Si2O7", "space_group": "P2_1/c", "property": "electronic permittivity and Born charges", "method": {"name": "HSE06 perturbation theory, with the ions held, on the structure from r²SCAN", "program": "dft", "known_error": "In our tests of HSE06 on 19 crystals without moments, the electronic permittivity was typically 2% from the measured one, and at worst 35% too low."}, "notes": ["The indices and the reflectance, at normal incidence, hold well below the gap and above the vibrations, and the polarisability is by Clausius and Mossotti's relation. A single permittivity is a mean over directions, and the single index and the reflectance follow from the mean electronic permittivity. The principal indices are listed lowest first, and the birefringence is their spread.", "Tensors have x along a and y in the plane of a and b, and a Born tensor is that of the atom at its site's listed position, with a row for each direction of the field. An element's sites are numbered in the structure's order.", "The structure's stability wasn't tested in HSE06.", "The remaining notes are on the crystal's structure and ground state.", "The gap in r²SCAN is typically 20 to 30% too narrow, by our tests."], "caution": "Some of these results are doubtful; see the notes after them.", "values": {"electronic_permittivity": 2.94, "refractive_index": 1.72, "principal_refractive_indices": [1.697, 1.723, 1.727], "birefringence": 0.03, "reflectance_below_the_gap": 0.069, "electronic_polarisability_Å3_per_formula_unit": 11.3, "electronic_permittivity_tensor": [[2.88, 0, -0.01], [0, 2.97, 0], [-0.01, 0, 2.98]], "born_charges_e": [{"site": "Ga", "mean": 3.12, "tensor": [[2.82, 0.16, 0], [0.08, 3.05, 0.03], [0.09, -0.13, 3.49]]}, {"site": "Si", "mean": 3.44, "tensor": [[3.6, 0.16, 0.09], [-0.06, 3.57, 0.15], [-0.02, -0.14, 3.15]]}, {"site": "O1", "mean": -1.87, "tensor": [[-1.9, 0.64, 0.67], [0.62, -1.96, -0.64], [0.72, -0.7, -1.76]]}, {"site": "O2", "mean": -1.94, "tensor": [[-2.01, -0.56, -0.26], [-0.6, -1.72, -0.06], [-0.32, -0.1, -2.08]]}, {"site": "O3", "mean": -1.74, "tensor": [[-1.47, 0.27, 0.23], [0.41, -2.21, -0.41], [0.21, -0.3, -1.55]]}, {"site": "O4", "mean": -1.94, "tensor": [[-2.0, -0.55, -0.39], [-0.48, -1.71, -0.21], [-0.32, -0.16, -2.12]]}]}, "structure": {"cell": {"a": 4.739, "b": 9.414, "c": 5.525, "beta": 102.29}, "sites": [["Ga", "4e", 0.3487, 0.1823, 0.6462], ["Si", "4e", 0.1519, 0.6014, 0.332], ["O", "2a", 0, 0, 0], ["O", "4e", 0.103, 0.2091, 0.3102], ["O", "4e", 0.2991, 0.5085, 0.1505], ["O", "4e", 0.4043, 0.7018, 0.5019]], "relaxed_in": "r²SCAN", "starting_structure": "a calculated one from the Alexandria database"}, "ground_state": {"method": "r²SCAN", "program": "dft", "energy_above_hull_meV_per_atom": 32, "magnetic_order": "none"}, "notes_on_the_results": {"notes": ["The field's k-mesh was a little too coarse. So HSE06's response is corrected by two thirds of the change that r²SCAN shows from that mesh to a converged one, since HSE06's electronic permittivity changed by about that share in our tests. Uncorrected, the mean electronic permittivity is 2.93.", "The remaining notes are on the crystal's structure and ground state.", "Learned potentials relaxed some other structures of this formula and put them higher, and DFT didn't calculate them, so one may still be lower."]}, "run_times": {"this_property": ["HSE06 single point (22 atoms, 12 k-points): 29 s on 16 vCPUs (AMD EPYC).", "HSE06 DFPT permittivity and Born charges with their ground state (22 atoms, 12 k-points): 5.1 min on 16 vCPUs (AMD EPYC).", "r²SCAN DFPT permittivity and Born charges with their ground state, 2 runs (22 atoms): 31 s (12 k-points) and 97 s (40 k-points, 48-point k-mesh for the field's response in a reduced basis) on 16 vCPUs (AMD EPYC).", "Together these used 2.1 vCPU-hours."]}}